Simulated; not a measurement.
{"material": "amorphous La₈₁Al₁₉ oxide", "nominal_atomic_percent": {"Al": 7.6, "La": 32.4, "O": 60.0}, "how_its_cells_were_made": "The learned potential PET-MAD-S 1.6 cooled 6 melts of about 100 atoms (starting temperature 3700 to 4200 K) at 80 to 92 K/ps, with its pressure corrected to DFT's, to 45% of their starting temperature, and then to 300 K in a few ps. VASP, in r²SCAN+rVV10 without spin, then relaxed each glass's atoms and volume at 0 K. Springs kept the hot anions from pairing. So fast a quench leaves more disorder than a real glass has, and the composition may really crystallise or unmix.", "cells": 6, "density": {"method": "The volume that VASP's r²SCAN+rVV10 gave after the learned potential's quench.", "known_error": "It was 4% from the measured density (root mean square) in 45 oxide glasses and dense films.", "g_per_cm3": 5.82}, "thermal_conductivity": {"method": "Calculated by the harmonic theory of Allen and Feldman, in r²SCAN+rVV10 without spin, by our plane-wave PAW DFT code. That relaxed each cell's atoms again at its volume, to 0.003 eV/Å, and found its force constants by perturbation theory, at 500 eV and Γ. They were interpolated to 4×4×4 wavevectors, with the long-ranged forces of the Born charges. A mode's diffusivity sums its couplings to the others by the heat flux, and we gave that sum's delta function a Gaussian's standard deviation of 0.82 to 0.86 meV, which is four spacings of the lower half of the modes. The modes have Bose–Einstein statistics, and the structure is frozen at every temperature. Anharmonicity, the long free paths of sound waves, any electrons' heat and a film's interfaces are left out.", "known_error": "It usually reads low, and it failed its check on films. For about 55 bulk oxide glasses at room temperature, it gave a median 0.8 of the measured value, and 0.65 to 1.1 for eight in ten. About a quarter of those were measured as diffusivities, which we multiplied by our own heat capacities. For 19 oxide and nitride films the median was 0.8 too, but that range was 0.5 to 1.6, and it predicted the changes between one laboratory's films no better than assuming none. In–Zn and In–Ga–Zn oxides read 0.45 to 0.75, and no oxide of Hf or Zr could be checked. Other temperatures are nearly unchecked, and the cold values can be much lower still, as Si₃N₄'s was at 100 K.", "numerical_tests": "In tests on three to fourteen oxide cells each, other k-points, a higher cutoff or HSE06 moved the value at 300 K by under 2%. Twice the atoms moved Al₂O₃'s by 2%, and SiO₂'s by −1 ± 8%. VASP's force constants, with our own sum, agreed within 3% in two cells.", "at_300_k_w_per_m_k": 0.726, "its_standard_error_over_the_cells": 0.004, "by_cell_at_300_k_w_per_m_k": {"1": 0.722, "2": 0.723, "3": 0.729, "4": 0.714, "5": 0.724, "6": 0.74}, "thermal_diffusivity_at_300_k_mm2_per_s": 0.345, "by_temperature_w_per_m_k": {"100 K": 0.422, "150 K": 0.554, "200 K": 0.637, "250 K": 0.691, "300 K": 0.726, "400 K": 0.766, "500 K": 0.788, "600 K": 0.8}}, "minimum_thermal_conductivity": {"method": "Cahill and Pohl's formula, for comparison, with the speeds of sound from Voigt's averages of VASP's r²SCAN+rVV10 elastic constants. For those a learned potential proposed how the ions follow a strain.", "known_error": "For about 75 oxides and nitrides, the value at 300 K was a median 1.0 times the measured one, and 0.7 to 1.6 for eight in ten. Such cells' Young's moduli average about a fifth under the measured ones, so the speeds are probably a tenth low.", "longitudinal_and_transverse_speeds_km_per_s": [4.8, 2.39], "at_300_k_w_per_m_k": 0.76, "at_high_temperature_w_per_m_k": 0.83}, "thermodynamics": {"method": "Our harmonic sums over the same r²SCAN+rVV10 modes of our DFT code, at constant volume.", "known_error": "They weren't checked against measurements. They leave out anharmonicity, expansion, the glass transition and the configurational entropy.", "heat_capacity_j_per_g_k": {"100 K": 0.181, "150 K": 0.254, "200 K": 0.304, "250 K": 0.338, "300 K": 0.362, "400 K": 0.391, "500 K": 0.407, "600 K": 0.416}, "vibrational_entropy_at_300_k_j_per_k_and_mole_of_atoms": 24.7, "zero_point_energy_mev_per_atom": 55.4}, "vibrations": {"method": "Our sums over the same harmonic r²SCAN+rVV10 modes and Allen–Feldman diffusivities of our DFT code, with the cells pooled. A participation ratio is 1 where all atoms share a mode's energy equally.", "known_error": "They weren't checked against measurements. In four cells of various glasses, VASP's wavenumbers agreed within about 5 cm⁻¹ (root mean square). So small a cell describes the lowest band poorly, and overstates a localised mode's participation ratio.", "columns": ["per cent of the modes", "their mean diffusivity in mm²/s", "per cent of the conductivity at 300 K", "their mean participation ratio at Γ", "per cent of the infrared intensity at Γ, by the Born charges of every cell"], "by_wavenumber_per_cm": {"0 to 50": [3.0, 0.71, 7.6, 0.21, 0.2], "50 to 100": [11.4, 0.478, 19.0, 0.26, 1.7], "100 to 150": [12.4, 0.405, 17.3, 0.31, 4.7], "150 to 200": [11.3, 0.312, 11.8, 0.4, 13.6], "200 to 250": [10.5, 0.279, 9.4, 0.41, 18.3], "250 to 300": [9.7, 0.302, 9.0, 0.35, 16.7], "300 to 350": [9.1, 0.31, 8.2, 0.33, 12.5], "350 to 400": [7.4, 0.312, 6.3, 0.34, 7.9], "400 to 450": [4.8, 0.28, 3.4, 0.36, 4.3], "450 to 500": [4.6, 0.337, 3.6, 0.34, 2.5], "500 to 550": [4.5, 0.298, 2.9, 0.27, 2.2], "550 to 600": [2.1, 0.158, 0.7, 0.16, 1.0], "600 to 650": [1.1, 0.041, 0.1, 0.07, 1.2], "650 to 700": [2.1, 0.071, 0.2, 0.08, 3.1], "700 to 750": [2.1, 0.085, 0.3, 0.07, 3.6], "750 to 800": [2.0, 0.081, 0.2, 0.07, 3.3], "800 to 850": [1.5, 0.075, 0.1, 0.05, 2.1], "850 to 900": [0.4, 0.032, 0.0, 0.03, 0.8], "900 to 950": [0.1, 0.033, 0.0, 0.02, 0.3]}}, "dielectric_response": {"method": "Perturbation theory in r²SCAN+rVV10 by our DFT code, on a shifted 2×2×2 mesh, with the ions' part from the harmonic modes at Γ. One soft mode can dominate that part in a cell, so these are medians over every cell.", "known_error": "These weren't themselves checked against measurements. In 356 oxide cells both constants were a median 2% above those of a method in VASP, whose static constant erred by about 25% against measured oxides. That one was 1.6 to 1.8 times too high for five of nine films with much La or Zr, and only 0.4 to 0.6 of the four highest measured constants, those of Nb₂O₅, SrTa₂O₆, LaLuO₃ and a bismuth borate.", "electronic_dielectric_constant": 4.04, "static_dielectric_constant": 23.1, "mean_born_charges_e": {"Al": 2.59, "La": 4.02, "O": -2.5}}, "run_times": ["r²SCAN+rVV10 relaxation, perturbation theory with a field and Allen–Feldman sums in our DFT code, 6 runs (100 atoms): 632 to 723 s each on 16 vCPUs (AMD EPYC)."]}